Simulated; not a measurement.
{"formula": "LaNiAuSn2", "space_group": "P4/nmm", "property": "plasma frequency and Fermi velocity", "method": {"name": "r²SCAN", "program": "The DFT code and BoltzTraP2 26.3.1", "known_error": "In our tests on 28 metals, its plasma frequencies missed the measured ones by 13% in the median and were mostly too high, most of all in the magnets Fe and FeSn, at 1.7 and 2.6 times the measured."}, "notes": ["BoltzTraP2 interpolated the bands from 234 irreducible k-points. The sums over the Fermi surface are at 300 K, without spin–orbit coupling. The plasma frequency is Drude's, unscreened. All electrons are taken to have one mean free path λ, which isn't calculated. Correlations that make electrons heavier are left out."], "values": {"plasma_frequency_eV": 4.67, "rms_fermi_velocity_1e5_m_per_s": 7.05, "resistivity_times_mean_free_path_1e-16_ohm_m2": 16.6, "lowest_plasma_frequency_eV": 3.85, "highest_plasma_frequency_eV": 5.03, "resistivity_times_mean_free_path_along_best_axis_1e-16_ohm_m2": 14.1, "resistivity_times_mean_free_path_along_worst_axis_1e-16_ohm_m2": 25.3}, "structure": {"origin_choice": 2, "cell": {"a": 4.585, "c": 10.452}, "sites": [["La", "2c", 0.25, 0.25, 0.2518], ["Ni", "2c", 0.25, 0.25, 0.6109], ["Au", "2a", 0.75, 0.25, 0], ["Sn", "2b", 0.75, 0.25, 0.5], ["Sn", "2c", 0.25, 0.25, 0.8479]], "relaxed_in": "r²SCAN", "starting_structure": "a calculated one from the Open Quantum Materials Database"}, "ground_state": {"method": "r²SCAN", "program": "dft", "energy_above_hull_meV_per_atom": 0, "magnetic_order": "none"}, "notes_on_the_results": {"notes": ["The plasma frequency is 5.03 eV in the ab plane and 3.85 along c, with a root mean square of 4.67. On their own k-mesh, these sums have 0.37 states per eV and atom at the Fermi level.", "The resistivity times λ is 14.1 × 10⁻¹⁶ Ω m² in the ab plane and 25.3 along c, with a harmonic mean of 16.6."]}, "run_times": {"this_property": ["r²SCAN single point with band energies (10 atoms, 196 k-points, bands at 42 k-points): 20 s on 4 vCPUs (AMD EPYC).", "r²SCAN single point with band energies, 4 runs (10 atoms, 196 k-points): from 10 s (bands at 105 k-points) to 27 s (bands at 320 k-points) on 16 vCPUs (AMD EPYC), summing to 63 s.", "BoltzTraP2, band interpolation and Boltzmann transport, 3 runs (10 atoms, 5 bands): from 4 s (42 irreducible k-points) to 4 s (234 irreducible k-points) on 4 vCPUs (AMD EPYC), summing to 12 s.", "Together these used 19 vCPU-minutes."]}}